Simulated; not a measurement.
{"series": "Exchange of NMe2 in W(NtBu)2(NMe2)2 with a co-reactant, in the gas", "what_changes": "the co-reactant", "about": "These values are gathered from the members' own records, and the series may have further members that aren't given here. A pair of members is compared in the methods that have both. The methods disagree on it if two put it in opposite orders, each by more than any stated margin, and it's otherwise too close to tell if one is within that margin. Signs are counted likewise. A percentage is null where the mean size is within the margin. Agreement between methods doesn't show that they're right.", "quantities": [{"quantity": "the reaction's enthalpy at 298 K, in kJ/mol", "methods_and_checks": ["Single points, in Gaussian bases, on PBE0-D3(BJ) structures, with shared vibrational and spin–orbit terms. CCSD(T) is in a triple-zeta basis, with MP2's correction to quadruple zeta. A member may never have been made. The check that follows covers only the members that are marked as within it. On 30 measured exchange enthalpies (nearly all the mean, per ligand, of replacing all of a centre's halides, methyls or hydrides with HF or water), ωB97M-V is off by a mean of 5 kJ/mol (11%), and passes the marks that were set beforehand."], "members": [{"member": "H2, which leaves H on the centre and gives H–NMe2", "ωB97M-V": 48.7, "PBE0-D3(BJ)": 53.6, "r²SCAN-D4": 62.0, "ωB97M(2)": 55.3}, {"member": "SiH4, which leaves H on the centre and gives SiH3–NMe2", "ωB97M-V": 14.9, "PBE0-D3(BJ)": 23.9, "r²SCAN-D4": 27.1, "ωB97M(2)": 21.8}, {"member": "HF, which leaves F on the centre and gives H–NMe2", "ωB97M-V": -54.8, "PBE0-D3(BJ)": -49.5, "r²SCAN-D4": -59.3, "ωB97M(2)": -47.0}, {"member": "NH3, which leaves NH2 on the centre and gives H–NMe2", "ωB97M-V": 11.1, "PBE0-D3(BJ)": 13.3, "r²SCAN-D4": 13.6, "ωB97M(2)": 16.8}, {"member": "H2O, which leaves OH on the centre and gives H–NMe2", "ωB97M-V": -16.4, "PBE0-D3(BJ)": -12.6, "r²SCAN-D4": -18.2, "ωB97M(2)": -10.5}], "agreement": {"margin": 4.0, "all methods": {"on_each_member's_sign": {"agree": 5, "disagree": 0}, "on_each_pair's_order": {"agree": 9, "disagree": 0, "too_close_to_tell": 1}}, "PBE0-D3(BJ) against ωB97M-V": {"on_each_member's_sign": {"agree": 5, "disagree": 0}, "on_each_pair's_order": {"agree": 9, "disagree": 0, "too_close_to_tell": 1}, "mean_difference": 5.04, "mean_absolute_difference_as_percent_of_the_mean_size": 17.3, "mean_absolute_difference_in_changes_between_members_as_percent_of_their_mean_size": 6.3}, "r²SCAN-D4 against ωB97M-V": {"on_each_member's_sign": {"agree": 5, "disagree": 0}, "on_each_pair's_order": {"agree": 9, "disagree": 0, "too_close_to_tell": 1}, "mean_difference": 4.34, "mean_absolute_difference_as_percent_of_the_mean_size": 23.5, "mean_absolute_difference_in_changes_between_members_as_percent_of_their_mean_size": 20.8}, "ωB97M(2) against ωB97M-V": {"on_each_member's_sign": {"agree": 5, "disagree": 0}, "on_each_pair's_order": {"agree": 9, "disagree": 0, "too_close_to_tell": 1}, "mean_difference": 6.58, "mean_absolute_difference_as_percent_of_the_mean_size": 22.5, "mean_absolute_difference_in_changes_between_members_as_percent_of_their_mean_size": 2.2}}}, {"quantity": "the saddle point's enthalpy over the separate reactants at 298 K, in kJ/mol", "methods_and_checks": ["Single points, in Gaussian bases, on PBE0-D3(BJ) structures, with shared vibrational and spin–orbit terms. CCSD(T) is in a triple-zeta basis, with MP2's correction to quadruple zeta. A member may never have been made. The check that follows covers only the members that are marked as within it. A check on 9 measured activation energies (of β-hydride elimination from alkyls of B, Al and Ga, and of the decay of SiH4, Si2H6 and GeH4) missed its marks, as only 5 gave a saddle in PBE0. With ωB97M-V added for such saddles, 9 of the same cases give one, and ωB97M-V is off by a mean of 10 kJ/mol (6.3%), and most on Si2H6, whose saddle lies under its products. Its changes between like molecules are 83% off, and too few are clear for a verdict. Any complex of the two reactants isn't calculated here. Where a Lewis acid meets a base such as NH3 or H2O, the barrier from their complex can be higher by 100 kJ/mol or more."], "members": [{"member": "H2, which leaves H on the centre and gives H–NMe2", "ωB97M-V": 136.9, "PBE0-D3(BJ)": 120.2, "r²SCAN-D4": 121.2, "ωB97M(2)": 132.4}, {"member": "SiH4, which leaves H on the centre and gives SiH3–NMe2", "ωB97M-V": 51.0, "PBE0-D3(BJ)": 41.9, "r²SCAN-D4": 46.0, "ωB97M(2)": 44.9}, {"member": "HF, which leaves F on the centre and gives H–NMe2", "note": "The saddle lies below the separate reactants, which first bind to each other.", "ωB97M-V": -25.5, "PBE0-D3(BJ)": -26.8, "r²SCAN-D4": -36.6, "ωB97M(2)": -26.9}, {"member": "NH3, which leaves NH2 on the centre and gives H–NMe2", "ωB97M-V": 51.8, "PBE0-D3(BJ)": 41.8, "r²SCAN-D4": 40.4, "ωB97M(2)": 48.0}, {"member": "H2O, which leaves OH on the centre and gives H–NMe2", "ωB97M-V": 25.1, "PBE0-D3(BJ)": 19.8, "r²SCAN-D4": 11.4, "ωB97M(2)": 21.8}], "agreement": {"margin": 4.0, "all methods": {"on_each_member's_sign": {"agree": 5, "disagree": 0}, "on_each_pair's_order": {"agree": 9, "disagree": 0, "too_close_to_tell": 1}}, "PBE0-D3(BJ) against ωB97M-V": {"on_each_member's_sign": {"agree": 5, "disagree": 0}, "on_each_pair's_order": {"agree": 9, "disagree": 0, "too_close_to_tell": 1}, "mean_difference": -8.48, "mean_absolute_difference_as_percent_of_the_mean_size": 14.6, "mean_absolute_difference_in_changes_between_members_as_percent_of_their_mean_size": 10.1}, "r²SCAN-D4 against ωB97M-V": {"on_each_member's_sign": {"agree": 5, "disagree": 0}, "on_each_pair's_order": {"agree": 9, "disagree": 0, "too_close_to_tell": 1}, "mean_difference": -11.4, "mean_absolute_difference_as_percent_of_the_mean_size": 19.6, "mean_absolute_difference_in_changes_between_members_as_percent_of_their_mean_size": 6.8}, "ωB97M(2) against ωB97M-V": {"on_each_member's_sign": {"agree": 5, "disagree": 0}, "on_each_pair's_order": {"agree": 9, "disagree": 0, "too_close_to_tell": 1}, "mean_difference": -3.82, "mean_absolute_difference_as_percent_of_the_mean_size": 6.6, "mean_absolute_difference_in_changes_between_members_as_percent_of_their_mean_size": 3.0}}}]}